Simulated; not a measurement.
{"formula": "LaNi4CuGa2", "space_group": "R-3m", "property": "Bader charges", "method": {"name": "r²SCAN, with Bader's analysis of the density", "program": "our DFT code", "known_error": "In our tests on over 100 crystals, our DFT code's and VASP's mean charges of an element differed by 0.01 e in the median, and by about 0.3 e at most, in perchlorates, where our DFT code's match a calculation with all the electrons."}, "notes": ["Sites are numbered by element in the order of the structure's list, and are given only where an element's atoms differ by 0.05 e or more.", "A Bader charge is not an oxidation state: in a salt it's usually smaller, and in an alloy it also counts how the atoms share the space.", "Our own script averages the atoms' charges, and gives any maximum of the density on a bond between two like atoms of a non-metal or metalloid to those atoms.", "Electrons between the atoms, as in an electride, count as an atom's unless the density has a maximum there."], "structure": {"cell": {"a": 3.996, "c": 25.419}, "sites": [["La", "3a", 0, 0, 0], ["Ni", "6c", 0, 0, 0.132], ["Ni", "6c", 0, 0, 0.4083], ["Cu", "3b", 0, 0, 0.5], ["Ga", "6c", 0, 0, 0.2318]], "relaxed_in": "r²SCAN", "starting_structure": "a calculated one from the Alexandria database"}, "values": {"mean_charges_e": {"La": 1.35, "Ni": -0.42, "Cu": 0.01, "Ga": 0.16}, "charges_of_unlike_sites_e": {"Ni1": -0.22, "Ni2": -0.62}, "mean_basin_volumes_Å3": {"La": 22.6, "Ni": 14.1, "Cu": 10.8, "Ga": 13.8}}, "ground_state": {"method": "r²SCAN", "program": "our DFT code", "energy_above_hull_meV_per_atom": 66, "magnetic_order": "none"}, "run_times": {"this_property": ["Our DFT code, r²SCAN single point with Bader charges (8 atoms, 800 k-points): 41 s on 4 vCPUs (AMD EPYC)."]}}